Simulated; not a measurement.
{"formula": "Tl2CoCr2Se6", "space_group": "C2/m", "property": "band gap", "method": {"name": "HSE06, without phonons or spin–orbit coupling", "program": "dft", "known_error": "In our tests HSE06 left no gap in two magnets that are measured to have one of about 1 eV or more."}, "notes": ["The calculation keeps the crystal's symmetry, so it could miss a gap that needs orbitals or charges to order, or atoms to pair.", "The remaining notes are on the crystal's structure and ground state.", "Without a U, r²SCAN can turn an insulating sulfide or selenide with moments into a metal, as r²SCAN did GaV₄S₈ in our tests, though most such metals had no gap in HSE06 either.", "r²SCAN can give a metal moments that are too large, or that the real one lacks, and can choose the wrong order."], "values": {"band_gap_eV": 0.0}, "structure": {"cell": {"a": 6.345, "b": 11.007, "c": 7.8, "beta": 107.15}, "sites": [["Tl", "4g", 0, 0.1693, 0], ["Co", "2c", 0, 0, 0.5], ["Cr", "4h", 0, 0.3291, 0.5], ["Se", "4i", 0.2572, 0, 0.3249], ["Se", "8j", 0.2259, 0.1593, 0.6791]], "relaxed_in": "r²SCAN", "starting_structure": "a calculated one from the Alexandria database"}, "ground_state": {"method": "r²SCAN", "program": "dft", "energy_above_hull_meV_per_atom": 41, "band_gap_eV": 0.0, "band_gap_with_spin_orbit_eV": 0.0, "magnetic_order": "ferromagnetic"}, "notes_on_the_results": {"notes": ["Neither spin has a gap at the Fermi level in HSE06."]}, "run_times": {"this_property": ["HSE06 single point with band energies (11 atoms, 80 k-points, bands at 8 k-points, spin-polarised): 2.7 min on 16 vCPUs (Intel Xeon).", "HSE06 single point with band energies (11 atoms, 80 k-points, bands at 8 k-points, spin-polarised): 99 s on 32 vCPUs (Intel Xeon).", "PBEsol+U single point, 6 runs (11 atoms, 12 k-points, spin-polarised): 10 to 17 s each on 4 vCPUs (Intel Xeon), summing to 76 s.", "PBEsol+U search for the lowest filling of the orbitals (11 atoms, 12 k-points, spin-polarised, light settings): 67 s on 4 vCPUs (Intel Xeon).", "Together these used 1.8 vCPU-hours."]}}